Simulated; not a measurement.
{"series": "Core levels of the products of the adsorption of SiH3Cl on bare oxides", "what_changes": "the oxide", "about": "These values are gathered from the members' own records, and the series may have further members that aren't given here. A pair of members is compared in the methods that have both. The methods disagree on it if two put it in opposite orders, each by more than any stated margin, and it's otherwise too close to tell if one is within that margin. Signs are counted likewise. A percentage is null where the mean size is within the margin. Agreement between methods doesn't show that they're right.", "quantities": [{"quantity": "Si 2p3/2 binding energy from the clean face's vacuum level, in eV", "methods_and_checks": ["Plane-wave PAW DFT in VASP 6.6.1, as the difference of total energies with and without a core hole, corrected on a surface for the hole's periodic images. Each functional takes the same structure, which r²SCAN+rVV10 in our DFT code relaxed, mostly from a learned potential's proposal. Each element's binding energies are tied to one measured line, so the functionals' agreement on their size shows little, and it's their changes between members that test them. The runs have a frozen core, and on our test molecules r²SCAN's 2p shifts of Al, Si, P and S were on average 6 to 7% larger than all-electron PySCF's, by up to 0.6 eV, and some metals' were off by as large a share or more. A small shift whose initial- and final-state parts nearly cancel can be off by a larger one. A member with unlike atoms of an element gives the sort that its note names. Unless the quantity names an element, that atom can be of another element from one member to the next, as the one that binds comes first. Outside metals each face has its own zero, its vacuum level, so a change of binding energy between faces includes that of their potentials, and spectra wouldn't show it as it stands. Members can differ in their site and coverage, and their own records have the known errors."], "members": [{"member": "bare α-Al₂O₃(0001)", "note": "2p3/2 of Si in SiH3, bonded to 3 H, and to O of the surface; its sort is unchecked against measurements", "r²SCAN": 106.45, "HSE06": 106.46, "PBEsol": 106.37}, {"member": "bare monoclinic ZrO₂(-111)", "note": "2p3/2 of Si in SiH3, bonded to 3 H, and to O of the surface; its sort is unchecked against measurements", "r²SCAN": 106.37, "HSE06": 106.43, "PBEsol": 106.27}, {"member": "bare monoclinic HfO₂(-111)", "note": "2p3/2 of Si in SiH3, bonded to 3 H, and to O of the surface; its sort is unchecked against measurements", "r²SCAN": 106.58, "HSE06": 106.63, "PBEsol": 106.48}], "agreement": {"margin": 0.1, "all methods": {"on_each_member's_sign": {"agree": 3, "disagree": 0}, "on_each_pair's_order": {"agree": 2, "disagree": 0, "too_close_to_tell": 1}}, "HSE06 against r²SCAN": {"on_each_member's_sign": {"agree": 3, "disagree": 0}, "on_each_pair's_order": {"agree": 2, "disagree": 0, "too_close_to_tell": 1}, "mean_difference": 0.04, "mean_absolute_difference_as_percent_of_the_mean_size": 0.0, "mean_absolute_difference_in_changes_between_members_as_percent_of_their_mean_size": 23.8}, "PBEsol against r²SCAN": {"on_each_member's_sign": {"agree": 3, "disagree": 0}, "on_each_pair's_order": {"agree": 2, "disagree": 0, "too_close_to_tell": 1}, "mean_difference": -0.0933, "mean_absolute_difference_as_percent_of_the_mean_size": 0.1, "mean_absolute_difference_in_changes_between_members_as_percent_of_their_mean_size": 9.5}}}, {"quantity": "shift from free SiH3Cl's Si bonded to 3 H and Cl, in eV", "methods_and_checks": ["Plane-wave PAW DFT in VASP 6.6.1, as the difference of total energies with and without a core hole, corrected on a surface for the hole's periodic images. Each functional takes the same structure, which r²SCAN+rVV10 in our DFT code relaxed, mostly from a learned potential's proposal. Each element's binding energies are tied to one measured line, so the functionals' agreement on their size shows little, and it's their changes between members that test them. The runs have a frozen core, and on our test molecules r²SCAN's 2p shifts of Al, Si, P and S were on average 6 to 7% larger than all-electron PySCF's, by up to 0.6 eV, and some metals' were off by as large a share or more. A small shift whose initial- and final-state parts nearly cancel can be off by a larger one. A member with unlike atoms of an element gives the sort that its note names. Unless the quantity names an element, that atom can be of another element from one member to the next, as the one that binds comes first. Outside metals each face has its own zero, its vacuum level, so a change of binding energy between faces includes that of their potentials, and spectra wouldn't show it as it stands. Members can differ in their site and coverage, and their own records have the known errors."], "members": [{"member": "bare α-Al₂O₃(0001)", "note": "2p3/2 of Si in SiH3, bonded to 3 H, and to O of the surface; counted from free SiH3Cl's Si bonded to 3 H and Cl; its sort is unchecked against measurements", "r²SCAN": -1.6, "HSE06": -1.6, "PBEsol": -1.63}, {"member": "bare monoclinic ZrO₂(-111)", "note": "2p3/2 of Si in SiH3, bonded to 3 H, and to O of the surface; counted from free SiH3Cl's Si bonded to 3 H and Cl; its sort is unchecked against measurements", "r²SCAN": -1.68, "HSE06": -1.63, "PBEsol": -1.72}, {"member": "bare monoclinic HfO₂(-111)", "note": "2p3/2 of Si in SiH3, bonded to 3 H, and to O of the surface; counted from free SiH3Cl's Si bonded to 3 H and Cl; its sort is unchecked against measurements", "r²SCAN": -1.47, "HSE06": -1.43, "PBEsol": -1.51}], "agreement": {"margin": 0.1, "all methods": {"on_each_member's_sign": {"agree": 3, "disagree": 0}, "on_each_pair's_order": {"agree": 2, "disagree": 0, "too_close_to_tell": 1}}, "HSE06 against r²SCAN": {"on_each_member's_sign": {"agree": 3, "disagree": 0}, "on_each_pair's_order": {"agree": 2, "disagree": 0, "too_close_to_tell": 1}, "mean_difference": 0.03, "mean_absolute_difference_as_percent_of_the_mean_size": 1.9, "mean_absolute_difference_in_changes_between_members_as_percent_of_their_mean_size": 23.8}, "PBEsol against r²SCAN": {"on_each_member's_sign": {"agree": 3, "disagree": 0}, "on_each_pair's_order": {"agree": 2, "disagree": 0, "too_close_to_tell": 1}, "mean_difference": -0.0367, "mean_absolute_difference_as_percent_of_the_mean_size": 2.3, "mean_absolute_difference_in_changes_between_members_as_percent_of_their_mean_size": 4.8}}}, {"quantity": "Cl 2p3/2 binding energy from the clean face's vacuum level, in eV", "methods_and_checks": ["Plane-wave PAW DFT in VASP 6.6.1, as the difference of total energies with and without a core hole, corrected on a surface for the hole's periodic images. Each functional takes the same structure, which r²SCAN+rVV10 in our DFT code relaxed, mostly from a learned potential's proposal. Each element's binding energies are tied to one measured line, so the functionals' agreement on their size shows little, and it's their changes between members that test them. The runs have a frozen core, and on our test molecules r²SCAN's 2p shifts of Al, Si, P and S were on average 6 to 7% larger than all-electron PySCF's, by up to 0.6 eV, and some metals' were off by as large a share or more. A small shift whose initial- and final-state parts nearly cancel can be off by a larger one. A member with unlike atoms of an element gives the sort that its note names. Unless the quantity names an element, that atom can be of another element from one member to the next, as the one that binds comes first. Outside metals each face has its own zero, its vacuum level, so a change of binding energy between faces includes that of their potentials, and spectra wouldn't show it as it stands. Members can differ in their site and coverage, and their own records have the known errors."], "members": [{"member": "bare α-Al₂O₃(0001)", "note": "2p3/2 of Cl, bonded to Al of the surface; its sort is unchecked against measurements", "r²SCAN": 202.88, "HSE06": 202.85, "PBEsol": 202.97}, {"member": "bare monoclinic ZrO₂(-111)", "note": "2p3/2 of Cl, bonded to 2 Zr of the surface; its sort is unchecked against measurements", "r²SCAN": 203.23, "HSE06": 203.25, "PBEsol": 203.3}, {"member": "bare monoclinic HfO₂(-111)", "note": "2p3/2 of Cl, bonded to 2 Hf of the surface; its sort is unchecked against measurements", "r²SCAN": 203.41, "HSE06": 203.41, "PBEsol": 203.47}], "agreement": {"margin": 0.1, "all methods": {"on_each_member's_sign": {"agree": 3, "disagree": 0}, "on_each_pair's_order": {"agree": 3, "disagree": 0}}, "HSE06 against r²SCAN": {"on_each_member's_sign": {"agree": 3, "disagree": 0}, "on_each_pair's_order": {"agree": 3, "disagree": 0}, "mean_difference": -0.00333, "mean_absolute_difference_as_percent_of_the_mean_size": 0.0, "mean_absolute_difference_in_changes_between_members_as_percent_of_their_mean_size": 9.4}, "PBEsol against r²SCAN": {"on_each_member's_sign": {"agree": 3, "disagree": 0}, "on_each_pair's_order": {"agree": 3, "disagree": 0}, "mean_difference": 0.0733, "mean_absolute_difference_as_percent_of_the_mean_size": 0.0, "mean_absolute_difference_in_changes_between_members_as_percent_of_their_mean_size": 5.7}}}, {"quantity": "shift from free SiH3Cl's Cl bonded to Si, in eV", "methods_and_checks": ["Plane-wave PAW DFT in VASP 6.6.1, as the difference of total energies with and without a core hole, corrected on a surface for the hole's periodic images. Each functional takes the same structure, which r²SCAN+rVV10 in our DFT code relaxed, mostly from a learned potential's proposal. Each element's binding energies are tied to one measured line, so the functionals' agreement on their size shows little, and it's their changes between members that test them. The runs have a frozen core, and on our test molecules r²SCAN's 2p shifts of Al, Si, P and S were on average 6 to 7% larger than all-electron PySCF's, by up to 0.6 eV, and some metals' were off by as large a share or more. A small shift whose initial- and final-state parts nearly cancel can be off by a larger one. A member with unlike atoms of an element gives the sort that its note names. Unless the quantity names an element, that atom can be of another element from one member to the next, as the one that binds comes first. Outside metals each face has its own zero, its vacuum level, so a change of binding energy between faces includes that of their potentials, and spectra wouldn't show it as it stands. Members can differ in their site and coverage, and their own records have the known errors."], "members": [{"member": "bare α-Al₂O₃(0001)", "note": "2p3/2 of Cl, bonded to Al of the surface; counted from free SiH3Cl's Cl bonded to Si; its sort is unchecked against measurements", "r²SCAN": -3.38, "HSE06": -3.38, "PBEsol": -3.31}, {"member": "bare monoclinic ZrO₂(-111)", "note": "2p3/2 of Cl, bonded to 2 Zr of the surface; counted from free SiH3Cl's Cl bonded to Si; its sort is unchecked against measurements", "r²SCAN": -3.03, "HSE06": -2.98, "PBEsol": -2.98}, {"member": "bare monoclinic HfO₂(-111)", "note": "2p3/2 of Cl, bonded to 2 Hf of the surface; counted from free SiH3Cl's Cl bonded to Si; its sort is unchecked against measurements", "r²SCAN": -2.85, "HSE06": -2.82, "PBEsol": -2.81}], "agreement": {"margin": 0.1, "all methods": {"on_each_member's_sign": {"agree": 3, "disagree": 0}, "on_each_pair's_order": {"agree": 3, "disagree": 0}}, "HSE06 against r²SCAN": {"on_each_member's_sign": {"agree": 3, "disagree": 0}, "on_each_pair's_order": {"agree": 3, "disagree": 0}, "mean_difference": 0.0267, "mean_absolute_difference_as_percent_of_the_mean_size": 0.9, "mean_absolute_difference_in_changes_between_members_as_percent_of_their_mean_size": 9.4}, "PBEsol against r²SCAN": {"on_each_member's_sign": {"agree": 3, "disagree": 0}, "on_each_pair's_order": {"agree": 3, "disagree": 0}, "mean_difference": 0.0533, "mean_absolute_difference_as_percent_of_the_mean_size": 1.7, "mean_absolute_difference_in_changes_between_members_as_percent_of_their_mean_size": 5.7}}}, {"quantity": "shift from the substrate's own line, of a surface atom that the species has changed, in eV", "methods_and_checks": ["Plane-wave PAW DFT in VASP 6.6.1, as the difference of total energies with and without a core hole, corrected on a surface for the hole's periodic images. Each functional takes the same structure, which r²SCAN+rVV10 in our DFT code relaxed, mostly from a learned potential's proposal. Each element's binding energies are tied to one measured line, so the functionals' agreement on their size shows little, and it's their changes between members that test them. The runs have a frozen core, and on our test molecules r²SCAN's 2p shifts of Al, Si, P and S were on average 6 to 7% larger than all-electron PySCF's, by up to 0.6 eV, and some metals' were off by as large a share or more. A small shift whose initial- and final-state parts nearly cancel can be off by a larger one. A member with unlike atoms of an element gives the sort that its note names. Unless the quantity names an element, that atom can be of another element from one member to the next, as the one that binds comes first. Outside metals each face has its own zero, its vacuum level, so a change of binding energy between faces includes that of their potentials, and spectra wouldn't show it as it stands. Members can differ in their site and coverage, and their own records have the known errors."], "members": [{"member": "bare α-Al₂O₃(0001)", "note": "1s of surface O bonded to 3 Al, and to Si of the species; its sort is unchecked against measurements", "r²SCAN": 1.93, "HSE06": 1.93, "PBEsol": 1.85}, {"member": "bare monoclinic ZrO₂(-111)", "note": "3d5/2 of surface Zr bonded to 6 O, and to Cl of the species; its sort is unchecked against measurements", "r²SCAN": 0.07, "HSE06": 0.07, "PBEsol": 0.05}, {"member": "bare monoclinic HfO₂(-111)", "note": "4f7/2 of surface Hf bonded to 6 O, and to Cl of the species; its sort is unchecked against measurements", "r²SCAN": 0.15, "HSE06": 0.16, "PBEsol": 0.14}], "agreement": {"margin": 0.1, "all methods": {"on_each_member's_sign": {"agree": 2, "disagree": 0, "too_close_to_tell": 1}, "on_each_pair's_order": {"agree": 2, "disagree": 0, "too_close_to_tell": 1}}, "HSE06 against r²SCAN": {"on_each_member's_sign": {"agree": 2, "disagree": 0, "too_close_to_tell": 1}, "on_each_pair's_order": {"agree": 2, "disagree": 0, "too_close_to_tell": 1}, "mean_difference": 0.00333, "mean_absolute_difference_as_percent_of_the_mean_size": 0.5, "mean_absolute_difference_in_changes_between_members_as_percent_of_their_mean_size": 0.5}, "PBEsol against r²SCAN": {"on_each_member's_sign": {"agree": 2, "disagree": 0, "too_close_to_tell": 1}, "on_each_pair's_order": {"agree": 2, "disagree": 0, "too_close_to_tell": 1}, "mean_difference": -0.0367, "mean_absolute_difference_as_percent_of_the_mean_size": 5.1, "mean_absolute_difference_in_changes_between_members_as_percent_of_their_mean_size": 3.8}}}]}